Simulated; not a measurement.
{"step": "Co(CH2CHCH2)(CO)3* + H* → Co(CO)3* + CH3CHCH2*", "covered_by": "H*, 12 in the cell, or 8.1 a nm²", "face": "CoSi₂(111)", "about": "Part of a network of reactions for the thermal atomic layer deposition of CoSi2 on itself. The slab was cut from the crystal at rev-vdW-DF2's lattice (a = 5.349 Å), and is 10.7 Å thick, with its lowest 50% of atoms held and Si outermost. In rev-vdW-DF2 it had the lowest surface energy of 18 endings of 9 low-index faces that aren't polar, each in its smallest cell, at chemical potentials midway between those of the film's equilibria with its two neighbouring solids. In rev-vdW-DF2's tests of this slab with Cl, CO and an adatom, a finer k-mesh than the energies' moved an energy of adsorption by up to 0.02 eV (1.6%), a wider cell (where the site was the same) by 0.01 eV (1.2%), and more held layers by 0.09 eV (7.5%), where the percentages are of those energies' mean size.", "method": "Plane-wave PAW DFT in our DFT code. rev-vdW-DF2 made the structures and vibrations, from starts that learned potentials proposed, and r²SCAN+rVV10, optB88-vdW and RPBE are single points on those structures. optB88-vdW is close kin to rev-vdW-DF2, so their agreement shows little. RPBE has no dispersion, so it binds large fragments too weakly, to the slab and to each other. A star marks what is adsorbed. Energies are electronic, with no zero-point energy unless they say so. PET-MAD ran with D3 dispersion. The slab is Co48Si96, with its lowest 72 atoms held, in a cell of 1.49 nm² by 30 Å, with a dipole correction. Its k-mesh is 2×2 shifted for structures and 3×3 shifted for energies, which are extrapolated from a Gaussian smearing of 0.2 eV. Each energy had a search for lower electronic states. rev-vdW-DF2's also tested for a magnet, and the other methods have spin only where it found one. In a bond or a structure the slab's atoms are marked (s) and the layer's (l), and z is from the slab's highest atom under the layer alone. Atoms count as bonded within 1.22 times the sum of their covalent radii plus 0.1 Å, and hollows of different stacking aren't told apart. Wavenumbers are with the slab held still, so by the reduced mass the stretch of a bond to one of its atoms is too low, by up to about half where that atom is much the lighter. The layer is held still too, so the stretch of a heavy atom's bond to one of its light atoms can be several times too low. The layer's copies are spectators, and whatever the equation names is added to them. Every structure has that same count, which stay whole on the slab but are arranged anew, and its energy is taken against the layer alone, as its own search arranged it, which needn't be the lowest way. What is added can squeeze the spectators into the rest of a small cell, which can cost more than on a wide face at this coverage. Only a metal atom that is added, bare or in a complex, may bond to spectators, and not if one of its ligands is their like. Any other bond to one counts as another species, and so as another step. Whether such a layer would form, or last at a process's temperature, isn't tested here. Each reactant and product is at its lowest found, in a cell of its own with the whole layer. But Co(CH2CHCH2)(CO)3* was sought by landing the free molecule, so a lower form may lie behind a barrier. A path may pass through such a form, and the values still count from the given one.", "the_layer_alone_in_rev-vdW-DF2": {"copies_by_their_bonds": {"H to 1 Co and 1 Si": 12}}, "search": "The learned potential PET-MAD began 64 scans, and refined the lowest. Another search began from a low pose of Co(CH2CHCH2)(CO)3* that DFT had relaxed. DFT tried only the lowest few paths, and a lower one may exist. Moves between sites, of the spectators too, are taken to be faster than the step.", "known_errors": ["Against 15 barriers of small molecules on Ru, Rh, Ir and NiAl, derived from measurements (three are those of functionals that match molecular beams, one of them RPBE), the mean absolute error was 0.41 eV (46% of the mean size) in rev-vdW-DF2, 0.50 (55%) in r²SCAN+rVV10, 0.35 (39%) in optB88-vdW and 0.16 (18%) in RPBE. On average rev-vdW-DF2 put the 7 from the gas 0.56 eV (77%) too low, the 5 splittings on the surface 0.29 eV (31%) too low and the 3 recombinations 0.28 eV (22%) too high. In rev-vdW-DF2, 29 differences between them of over 0.2 eV (0.87 on average) were 58% off, and 86% had the right sign. So rev-vdW-DF2 missed our pass mark (0.2 eV and 25%, with differences under 50% off and 85% right in sign). RPBE met it. Trends between faces are barely tested. No measured case had a halogen, a precursor or a large ligand, or was on Mo or a silicide.", "In all 26 whole reactions that were checked against tabulated enthalpies (of metal halides, carbonyls and RuO₄), all four methods put the way from the gaseous precursor to the film too far uphill, by a mean 1.6 to 1.9 eV a molecule (47% to 57% of the mean size). Their spread doesn't show this error, and how it's shared among the steps is unknown.", "That check is of clean faces. Among spectators only two values were checked, water's binding among O on Ru and CO's barrier to burning among O on Rh (with 0.44 of a layer, against the measured 0.5), and the mean absolute error was 0.18 eV (20% of the mean size) in rev-vdW-DF2, 0.33 (37%) in r²SCAN+rVV10, 0.18 (21%) in optB88-vdW and 0.27 (30%) in RPBE. These are too few for a pass.", "A lower arrangement may exist. A fragment that is no step's reactant has seldom had such a start.", "Of 161 random states and tops on covered faces, a search twice as long from another seed found one lower by over 0.1 eV for 29 (18%), by 1.12 eV at most, and only a higher one for 25. It found one for 1 of the 2 that had none.", "In 14 random cases with no spin in the narrower cells, VASP's r²SCAN+rVV10 gave the saddles' heights over their two ends within 0.008 eV of this program's on average (1.0% of their mean size), and 0.04 eV at worst."], "outcome": "On the lowest proposed path DFT couldn't converge this step's saddle, so the barrier is only an estimate, which may be too high or too low. The top is no stationary point: DFT relaxed it with its reacting coordinates held where PET-MAD's path was highest, and with springs on any other bond within the adsorbate that was about to part. Its distances from the slab were held too, as a first relaxation slid away from that point or was otherwise unsound. ", "in_rev-vdW-DF2": {"apart": {"Co(CH2CHCH2)(CO)3*": "Co to 1 Si; C to 1 Si (×2)", "H*": "H to 1 Co and 1 Si"}, "at_the_top": {"bonds_to_the_slab_Å": {"Co1–Si(s)": [2.24], "C2–Si(s)": [2.11], "C7–Si(s)": [2.06], "H16–Co(s)": [1.56], "H16–Si(s)": [1.88]}, "own_bonds_Å": {"C2–C5": 1.43, "C5–C7": 1.45, "Co1–C10": 1.76, "C10–O11": 1.16, "Co1–C12": 1.76, "C12–O13": 1.16, "Co1–C14": 1.77, "C14–O15": 1.16}, "bader_charge_e": -1.3, "bader_charges_e": {"Co1": 0.36, "C2": -0.41, "C5": -0.03, "C7": -0.45, "C10": 0.87, "O11": -1.14, "C12": 0.86, "O13": -1.15, "C14": 0.91, "O15": -1.11}, "work_function_eV": {"the_layer_alone": 4.3, "with_it": 4.76}, "to_the_nearest_spectators_Å": ["Co1–H(l) 1.65", "C5–H(l) 2.41", "H9–H(l) 2.50"], "structure_Å": "Co1 0.00 0.00 2.16; C2 -0.78 3.45 2.12; H3 -0.16 2.69 2.63; H4 -0.48 4.46 2.44; C5 -2.18 3.20 2.30; H6 -2.78 4.11 2.46; C7 -2.97 1.99 2.20; H8 -2.55 1.11 2.70; H9 -4.02 2.15 2.48; C10 -0.83 -1.48 2.59; O11 -1.34 -2.42 3.04; C12 1.71 0.28 2.47; O13 2.80 0.43 2.83; C14 -0.50 0.78 3.67; O15 -0.74 1.12 4.74; H16 -1.38 4.59 0.83; Si(s) 0.35 -0.82 0.10; Si(s) 0.14 3.07 0.27; Si(s) -3.00 1.29 0.26; Co(s) -0.82 4.96 -0.58; Si(s) -2.97 4.95 -0.10; H(l) -0.95 0.99 1.24; H(l) -3.92 3.79 0.73; H(l) -6.20 3.04 1.65"}}, "notes": ["Co(CH2CHCH2)(CO)3* is bound differently on the clean face (no bond to the slab), so the two faces' values are of unlike states.", "Some of the clean face's values are from a cell of another width.", "The clean face's top is no saddle.", "The two faces' tops are bound in unlike ways, so their difference includes a change of path."], "run_times": ["a search for a fragment's layers with the learned potential PET-MAD (179 atoms): 4,039 s on 16 vCPUs (Intel Xeon).", "anneals by molecular dynamics, and relaxations with a learned potential, and not DFT (156 atoms): 36 s on one shared H100.", "relaxations with a learned potential, and not DFT (156 atoms): 1 s on one shared H100.", "rev-vdW-DF2 relaxation of a slab in our DFT code, 4 runs (156 atoms): 91 to 229 s each on 16 vCPUs (AMD EPYC, Intel Xeon).", "rev-vdW-DF2 single point on a slab in our DFT code, with a search for lower electronic states, 4 runs (156 to 172 atoms): 85 to 2,780 s each on 16 vCPUs (AMD EPYC, Intel Xeon).", "a search for a fragment's poses with the learned potential PET-MAD (159 atoms): 2,189 s on 16 vCPUs (AMD EPYC).", "a search for a step's saddles with the learned potential PET-MAD, 3 runs (160 to 172 atoms): 8,673 to 10,331 s each on 16 vCPUs (AMD EPYC).", "a search for a fragment's poses among spectators with the learned potential PET-MAD (171 atoms): 970 s on 16 vCPUs (AMD EPYC).", "rev-vdW-DF2 search for a saddle and its ends in our DFT code, with the learned potential PET-MAD choosing the steps, 2 runs (172 atoms): 7,565 to 13,591 s each on 16 vCPUs (AMD EPYC, Intel Xeon).", "r²SCAN+rVV10 single point on a slab in our DFT code, with a search for lower electronic states, 2 runs (156 to 172 atoms): 766 to 879 s each on 16 vCPUs (Intel Xeon).", "optB88-vdW single point on a slab in our DFT code, with a search for lower electronic states, 2 runs (156 to 172 atoms): 81 to 135 s each on 16 vCPUs (AMD EPYC, Intel Xeon).", "RPBE single point on a slab in our DFT code, with a search for lower electronic states, 2 runs (156 to 172 atoms): 73 to 118 s each on 16 vCPUs (AMD EPYC, Intel Xeon).", "rev-vdW-DF2 relaxation of a held top in our DFT code, with the learned potential PET-MAD choosing the steps (172 atoms): 192 s on 16 vCPUs (Intel Xeon).", "rev-vdW-DF2 force constants of an adsorbate by finite differences in our DFT code, 3 runs (172 atoms): 1,184 to 3,281 s each on 16 vCPUs (Intel Xeon)."]}